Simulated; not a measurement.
{"formula": "Na4SnO3", "space_group": "Cc", "property": "electronic permittivity and Born charges", "method": {"name": "HSE06 perturbation theory, with the ions held, on the structure from r²SCAN", "program": "dft", "known_error": "In our tests of HSE06 on 19 crystals without moments, the electronic permittivity was typically 2% from the measured one, and at worst 35% too low."}, "notes": ["The indices and the reflectance, at normal incidence, hold well below the gap and above the vibrations, and the polarisability is by Clausius and Mossotti's relation. A single permittivity is a mean over directions, and the single index and the reflectance follow from the mean electronic permittivity. The principal indices are listed lowest first, and the birefringence is their spread.", "Tensors have x along a and y in the plane of a and b, and a Born tensor is that of the atom at its site's listed position, with a row for each direction of the field. An element's sites are numbered in the structure's order.", "The structure's stability wasn't tested in HSE06.", "The values leave out spin–orbit coupling.", "The remaining notes are on the crystal's structure and ground state.", "The gap in r²SCAN is typically 20 to 30% too narrow, by our tests."], "structure": {"cell": {"a": 5.785, "b": 16.627, "c": 5.852, "beta": 110.08}, "sites": [["Na", "4a", 0, 0.0338, 0], ["Na", "4a", 0.017, 0.4565, 0.0328], ["Na", "4a", 0.0184, 0.2467, 0.0049], ["Na", "4a", 0.4681, 0.3591, 0.0601], ["Sn", "4a", 0.0209, 0.3574, 0.5039], ["O", "4a", 0.222, 0.3396, 0.283], ["O", "4a", 0.2541, 0.4343, 0.7408], ["O", "4a", 0.2773, 0.0623, 0.7907]], "relaxed_in": "r²SCAN", "starting_structure": "a calculated one from the Materials Project"}, "values": {"electronic_permittivity": 3.34, "refractive_index": 1.83, "principal_refractive_indices": [1.803, 1.824, 1.851], "birefringence": 0.048, "reflectance_below_the_gap": 0.085, "electronic_polarisability_Å3_per_formula_unit": 13.8, "electronic_permittivity_tensor": [[3.3, 0, 0.08], [0, 3.33, 0], [0.08, 0, 3.38]], "born_charges_e": [{"site": "Na1", "mean": 1.15, "tensor": [[1.27, -0.02, 0.1], [-0.02, 1.21, -0.04], [0.14, -0.05, 0.96]]}, {"site": "Na2", "mean": 1.01, "tensor": [[0.77, 0, -0.16], [0, 1.2, -0.05], [-0.2, -0.06, 1.07]]}, {"site": "Na3", "mean": 0.99, "tensor": [[1.1, 0.03, -0.04], [0.08, 0.84, 0.08], [-0.03, 0.03, 1.04]]}, {"site": "Na4", "mean": 1.06, "tensor": [[1.07, 0.03, 0.15], [-0.05, 0.95, 0.03], [0.16, -0.03, 1.17]]}, {"site": "Sn", "mean": 1.41, "tensor": [[1.34, 0.08, -0.1], [0.1, 1.56, -0.08], [-0.15, -0.03, 1.34]]}, {"site": "O1", "mean": -1.86, "tensor": [[-2.31, 0.08, 0.8], [0.36, -1.38, -0.28], [0.83, -0.02, -1.88]]}, {"site": "O2", "mean": -1.88, "tensor": [[-1.55, -0.5, -0.23], [-0.45, -2.16, -0.38], [-0.48, -0.76, -1.93]]}, {"site": "O3", "mean": -1.89, "tensor": [[-1.68, -0.5, -0.52], [-0.25, -2.23, -0.55], [-0.27, -0.75, -1.77]]}]}, "ground_state": {"method": "r²SCAN", "program": "dft", "energy_above_hull_meV_per_atom": 0, "magnetic_order": "none"}, "run_times": {"this_property": ["HSE06 single point (16 atoms, 20 k-points): 19 s on 16 vCPUs (AMD EPYC).", "HSE06 DFPT permittivity and Born charges with their ground state (16 atoms, 20 k-points, further k-points of its own for the field's response): 86 s on 16 vCPUs (AMD EPYC).", "Together these used 28 vCPU-minutes."]}}